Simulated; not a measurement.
{"formula": "Mn2CrSe3S", "space_group": "Cm", "property": "electric field gradients and quadrupole couplings", "method": {"name": "r²SCAN", "program": "dft", "known_error": "In our tests on 74 crystals, none a known magnet or with a U, 83 quadrupole couplings lay typically 10% from the measured ones, but small ones can be far off, and in four salts with nearly degenerate d orbitals Fe's Mössbauer splittings were mostly 1.6 to 3 times too large."}, "notes": ["The gradients are for atoms at rest. Vzz is the tensor's principal value of largest size. A coupling is the size of eQVzz/h, for the isotope's tabulated quadrupole moment Q (Stone, IAEA, INDC(NDS)-0833, 2021). A site's number counts its element's sites in the structure's order.", "The gradients are those of the magnetic state, whose order, uneven filling of the orbitals or slight distortion can give a site a gradient or an asymmetry that the structure's symmetry forbids. Where it makes a site's atoms differ, the largest is given. An NQR line leaves out the hyperfine field of that order, which would split it.", "The remaining notes are on the crystal's structure and ground state.", "Without a U, r²SCAN can turn an insulating sulfide or selenide with moments into a metal, as r²SCAN did GaV₄S₈ in our tests, though most such metals had no gap in HSE06 either.", "r²SCAN can give a metal moments that are too large, or that the real one lacks, and can choose the wrong order."], "caution": "Some of these results are doubtful; see the notes after them.", "structure": {"cell": {"a": 13.532, "b": 3.656, "c": 6.338, "beta": 117.81}, "sites": [["Mn", "2a", 0, 0, 0], ["Mn", "2a", 0.2638, 0, 0.2138], ["Cr", "2a", 0.5205, 0, 0.4701], ["Se", "2a", 0.1412, 0, 0.445], ["Se", "2a", 0.6255, 0, 0.9292], ["Se", "2a", 0.8985, 0, 0.5287], ["S", "2a", 0.3958, 0, 0.0519]], "relaxed_in": "r²SCAN", "starting_structure": "a calculated one, made by putting other elements into a structure from the Materials Project or the Crystallography Open Database and relaxing it with the learned potential PET-OMat"}, "values": {"sites": {"Mn1": {"Vzz_1e21_V_per_m2": 1.01, "asymmetry": 0.42, "Vzz_axis": "towards a neighbouring Se", "isotope": "55Mn", "quadrupole_coupling_size_MHz": 8.08, "highest_NQR_line_MHz": 2.35}, "Mn2": {"Vzz_1e21_V_per_m2": -2.3, "asymmetry": 0.86, "Vzz_axis": "at 16° to its shortest bond (to S)", "isotope": "55Mn", "quadrupole_coupling_size_MHz": 18.4, "highest_NQR_line_MHz": 4.97}, "Cr": {"Vzz_1e21_V_per_m2": 1.03, "asymmetry": 0.48, "isotope": "53Cr", "quadrupole_coupling_size_MHz": 3.75, "highest_NQR_line_MHz": 1.95}, "Se1": {"Vzz_1e21_V_per_m2": 2.91, "asymmetry": 0.84}, "Se2": {"Vzz_1e21_V_per_m2": -5.36, "asymmetry": 0.92}, "Se3": {"Vzz_1e21_V_per_m2": -5.2, "asymmetry": 0.71}, "S": {"Vzz_1e21_V_per_m2": 3.51, "asymmetry": 0.5, "isotope": "33S", "quadrupole_coupling_size_MHz": 5.89, "highest_NQR_line_MHz": 3.07}}}, "ground_state": {"method": "r²SCAN", "program": "dft", "energy_above_hull_meV_per_atom": 41, "magnetic_order": "antiferromagnetic"}, "notes_on_the_results": {"notes": ["By Löwdin's projections, Mn1's d orbitals hold 5.38 electrons, and dxy + dx²−y² − (dxz + dyz)/2 − dz² is +0.08, with z along the axis of Vzz; Mn2's d orbitals hold 5.38 electrons, and dxy + dx²−y² − (dxz + dyz)/2 − dz² is −0.04, with z along the axis of Vzz. These counts move charge from anions to cations, so they compare only between sites with like neighbours, and to about 0.03 electron. A positive imbalance makes Vzz more positive, but uneven p orbitals, which aren't counted, often outweigh it.", "At Cr, Se1, Se2, Se3 and S, a coarser mesh of k-points may change the gradient by up to a quarter, or by 0.04 × 10²¹ V/m² where it is small.", "Where the asymmetry is near 1, Vzz's sign and axis say little.", "The remaining notes are on the crystal's structure and ground state.", "In its magnetic order, a distortion strains the crystal by up to 1.4% and shifts atoms by up to 0.05 Å, which is averaged out in the structure that is given."]}, "run_times": {"this_property": ["r²SCAN single point with electric field gradients, 2 runs (14 atoms, spin-polarised): 2.2 min (7×7×7 k-mesh) and 5.1 min (9×9×9 k-mesh) on 16 vCPUs (AMD EPYC).", "r²SCAN single point (14 atoms, 384 k-points, spin-polarised): 2.4 min on 16 vCPUs (AMD EPYC).", "Together these used 2.6 vCPU-hours."]}}